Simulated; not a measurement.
{"formula": "LiOsO4", "space_group": "P2/c", "property": "orbital make-up of the electronic states", "method": {"name": "r²SCAN, with Löwdin's projections of the states", "program": "our DFT code", "known_error": "In our tests on 61 crystals, our DFT code and VASP agreed within 0.05 eV on a centre and 1 point on a share nine times in ten, but another choice of orbitals often changes a share by 10 to 60% of itself, and typically moves a centre by 0.1 eV, or by 0.3 for an early metal's d and 0.7 for a metal's p."}, "notes": ["Our DFT code projects the states on free atoms' orbitals, made orthogonal by Löwdin's method, and our own script averages over energy, so counts and shares are approximate.", "A shell's centre is the mean energy of the middle 80% of its filled states, over all its element's atoms, and its marks are the means around their 10% and 90% points. Its count includes its share of the bonds, so a formally empty shell has one too.", "What a shell has below the lowest energy that is counted, as in the 2s bands of N, O and F, is left out, so its count can be short.", "Energies are from the Fermi level, and states are counted down to −12 eV. A shell may have gaps between its marks, so its centre is a mean and needn't be a level. Weight in a distant band can pull a mark far out, and the centre too.", "Densities of states are of both spins, and are converged to about 5%, except beside narrow peaks and in dips. Those at the Fermi level are averaged over about 0.1 eV, so beside a steep edge they take in its tail.", "The rest of the states lies in shells that aren't named, such as most elements' outer s, or in no orbital, as between the atoms. Most metals' empty p shells aren't projected on, so their neighbours' counts and shares take in part of that weight.", "These states are calculated without spin–orbit coupling, which would split Os 5d."], "values": {"filled_shells": {"Os 5d": {"electrons_per_atom": 4.9, "centre_eV": -6.69, "lower_mark_eV": -8.4, "upper_mark_eV": -1.9}, "O 2p": {"electrons_per_atom": 4.7, "centre_eV": -4.61, "lower_mark_eV": -7.8, "upper_mark_eV": -2.6}}, "states_at_the_fermi_level_per_eV_per_atom": 0.31, "mean_states_per_eV_per_atom_in_ranges_from_the_fermi_level": {"−1.5 to 0 eV": 0.11, "−0.3 to 0 eV": 0.27, "0 to 0.3 eV": 0.52, "0 to 1.5 eV": 0.55}, "shares_at_the_fermi_level_percent": {"Os 5d": 49, "O 2p": 48, "the rest": 3}, "states_at_the_fermi_level_per_eV_per_atom_of_its_element": {"Os 5d": 0.91, "O 2p": 0.22}}, "structure": {"cell": {"a": 4.743, "b": 5.557, "c": 4.95, "beta": 92.72}, "sites": [["Li", "2e", 0, 0.1652, 0.25], ["Os", "2f", 0.5, 0.6716, 0.25], ["O", "4g", 0.2396, 0.1347, 0.6156], ["O", "4g", 0.2985, 0.3915, 0.0629]], "relaxed_in": "r²SCAN", "starting_structure": "a calculated one from the Open Quantum Materials Database"}, "ground_state": {"method": "r²SCAN", "program": "our DFT code", "energy_above_hull_meV_per_atom": 15, "magnetic_order": "none"}, "notes_on_the_results": {"notes": ["Within 1.5 eV of the Fermi level the density of states, per eV and atom and averaged over about 0.1 eV, is highest (0.84) at +0.90 eV. It stays above half of that from +0.08 to +1.23 eV. Unaveraged, it is under 0.002, as in a gap or a very light band, from about −2.18 to −0.73 eV."]}, "run_times": {"this_property": ["Our DFT code, r²SCAN single point with density of states (12 atoms, 392 k-points, 2,184-point k-mesh for the density of states): 22 s on 16 vCPUs (AMD EPYC)."]}}